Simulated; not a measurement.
{"formula": "C4H5N3O2", "space_group": "P2_1/c", "property": "Bader charges", "method": {"name": "r²SCAN+rVV10, with Bader's analysis of the density", "program": "our DFT code", "known_error": "In our tests on over 100 crystals, our DFT code's and VASP's mean charges of an element differed by 0.01 e in the median, and by about 0.3 e at most, in perchlorates, where our DFT code's match a calculation with all the electrons."}, "notes": ["Sites are numbered by element in the order of the structure's list, and are given only where an element's atoms differ by 0.05 e or more.", "A Bader charge is not an oxidation state: in a salt it's usually smaller, and in an alloy it also counts how the atoms share the space.", "Our own script averages the atoms' charges, and gives any maximum of the density on a bond between two like atoms of a non-metal or metalloid to those atoms.", "The remaining notes are on the crystal's structure and ground state.", "In a crystal of molecules, the gap in r²SCAN+rVV10 was typically 35 to 45% narrower than by G₀W₀ in our tests."], "caution": "The crystal's structure or ground state is in some doubt; see the notes after the results.", "values": {"mean_charges_e": {"C": 1.07, "H": 0.19, "O": -1.18, "N": -0.94}, "charges_of_unlike_sites_e": {"C1": 1.7, "C2": 0.39, "C3": 1.06, "C4": 1.1, "H1": 0.06, "H2": 0.1, "H3": 0.07, "H4": 0.56, "H5": 0.16, "O1": -1.14, "O2": -1.23, "N1": -1.28, "N2": -0.68, "N3": -0.87}, "mean_basin_volumes_Å3": {"C": 7.4, "H": 5.5, "O": 16.6, "N": 13.7}}, "structure": {"cell": {"a": 3.772, "b": 17.745, "c": 8.123, "beta": 102.48}, "sites": [["C", "4e", -0.0019, 0.0982, 0.2643], ["C", "4e", 0.031, 0.0336, 0.7411], ["C", "4e", 0.17, 0.3349, 0.8554], ["C", "4e", 0.2801, 0.2208, 0.9139], ["H", "4e", -0.0096, 0.036, 0.8701], ["H", "4e", 0.1119, 0.579, 0.8353], ["H", "4e", 0.3195, 0.035, 0.7415], ["H", "4e", 0.2927, 0.7513, 0.8703], ["H", "4e", 0.2854, 0.1601, 0.9182], ["O", "4e", 0.127, 0.0346, 0.3397], ["O", "4e", 0.2347, 0.6026, 0.3649], ["N", "4e", 0.0652, 0.2358, 0.3025], ["N", "4e", 0.4352, 0.1631, 0.4924], ["N", "4e", 0.4996, 0.7362, 0.9732]], "relaxed_in": "r²SCAN+rVV10", "starting_structure": "a measured one from the Crystallography Open Database"}, "ground_state": {"method": "r²SCAN+rVV10", "program": "our DFT code", "energy_above_hull_meV_per_atom": 243, "magnetic_order": "none"}, "notes_on_the_results": {"notes": ["The remaining notes are on the crystal's structure and ground state.", "Its volume ends 8% smaller than in the measured structure from which it began. The calculation leaves out thermal and zero-point expansion.", "Another structure of this formula, a measured one (COD 2007009) in space group P2_1, made of separate C₄H₅O₂N₃ molecules whose atoms are bonded differently, lies 75 meV per atom below the crystal."]}, "run_times": {"this_property": ["Our DFT code, r²SCAN+rVV10 single point with Bader charges (56 atoms, 88 k-points): 47 s on 16 vCPUs (Intel Xeon)."]}}